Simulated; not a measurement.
{"conductor": "MoP (WC type)", "space_group": "P-6m2 (187)", "shape": "a free-standing (10-10) film whose faces are the two unlike sides of one cut, with the upper ending in P", "atoms_in_the_bare_cut's_repeat": "Mo11P11", "nominal_thickness_nm_at_r²SCAN's_lattice": 3.08, "series": ["The (10-10) films of MoP (WC type) whose faces are the two unlike sides of one cut, with the upper ending in P", "Conductors' bare films of about 3 nm in thickness"], "about": "The ballistic conductance counts the channels that are open along the current, with the atoms at rest. It's the most that this perfect periodic structure could pass, with ideal contacts, and isn't a resistivity: a real line conducts far less once it's longer than a mean free path, and roughness can scatter its surface's states most.", "method": "Plane-wave PAW DFT in VASP, in r²SCAN, PBEsol, RPBE and PBEsol+SOC, at 450 eV, with the datasets P and Mo_pv, about 15 Å of vacuum and no dipole correction. The structure is r²SCAN's, and in PBEsol and RPBE it's scaled evenly to that method's own bulk volume, without being relaxed again. PBEsol+SOC adds spin–orbit coupling to PBEsol's converged potential, without further self-consistency. The self-consistent run, which gives the work function, has a Gaussian smearing of 0.06 eV, and k-points that span 60 Å or more. In its fixed potential we took the bands and their slopes at 210 k-points in r²SCAN. Our own script then continued each level linearly across its cell of that mesh, found the chemical potential at 300 K, and averaged the number of open channels over the electrons' energies. The bulk's values are calculated likewise, along the same direction. The nominal thickness is that of a layer that holds the conductor's atoms at the bulk's mean volume for an atom. The excess energy is at 0 K, over as much of the bulk crystal as its atoms make. 1 fΩ m² is 10⁻¹⁵ Ω m², and one quantum is 77.5 µS.", "structure_found_by": "It's a flat cut through the crystal. It keeps r²SCAN's bulk lattice along its plane, in the shortest repeat. PBEsol relaxed all its atoms, both as cut and from a shaken start with no symmetry. The shaken one ended no lower, to within 7 meV, so r²SCAN then relaxed the other. Longer repeats and other packings weren't searched, so it needn't be the lowest form, and a real film might reconstruct or break up. r²SCAN's relaxation has 0.1 eV of smearing, and k-points that span 40 Å or more. With those it also tried a start with parallel moments and one with mixed signs. No moment of 0.1 μB stayed that lowers the cell by 3 meV, so the final runs start with no spin.", "tests": "Our sums gave free electrons' exact conductance within 1% in one, two and three dimensions, but they can miscount at a node or a small gap, usually upwards, unless the mesh there is very fine. Several metals' bulk conductances are within about 1% of those that a second code, our DFT code, gave by another method, and CoSi's and CuAl2's within 3%. A finer mesh moved most tested bulks' by at most about 1%. In seven films, of Cu, Ru, Mo, NiAl, MoP, CoSi and NbAs, a cutoff of 600 eV, 5 Å more vacuum, denser k-points or a finer mesh for the bands moved r²SCAN's conductance by at most 1.1%, its excess energy by 0.4% and its work function by 0.03 eV (0.7%). ", "lab_check": "The conductance hasn't been checked against measurements. The work functions missed our check, on 24 clean faces of ten elements, in films of 1.5 nm or more, against Derry, Kern and Worth's recommended values (as arXiv:1902.07811 quotes them). On average r²SCAN's were 0.28 eV (5.9%) off, PBEsol's 0.20 eV (4.2%) and RPBE's 0.41 eV (8.7%), mostly too low, where our mark was 5%. Their changes between faces were 38 to 43% off, against a mark of 35%, though about 89% had the right sign.", "results": {"r²SCAN": {"ballistic_conductance_along": {"[0001]": {"in_quanta_of_2e2_over_h_per_nm_of_width": 22.5, "per_area_of_the_cross_section_per_fOhm_m2": 0.566, "the_bulk's_per_fOhm_m2": 0.734, "over_the_bulk's": 0.771, "quanta_with_the_chemical_potential_shifted_by_eV": {"-0.2": 25.2, "-0.1": 23.5, "+0.1": 22.4, "+0.2": 21.6}, "conductivity_over_the_bulk's_if_all_states_had_one_lifetime": 0.584}, "[1-210]": {"in_quanta_of_2e2_over_h_per_nm_of_width": 20.8, "per_area_of_the_cross_section_per_fOhm_m2": 0.524, "the_bulk's_per_fOhm_m2": 0.6, "over_the_bulk's": 0.874, "quanta_with_the_chemical_potential_shifted_by_eV": {"-0.2": 23.2, "-0.1": 21.6, "+0.1": 21.3, "+0.2": 21.4}, "conductivity_over_the_bulk's_if_all_states_had_one_lifetime": 0.724}}, "density_of_states_at_the_chemical_potential_per_eV_and_atom_of_the_conductor": 0.436, "the_bulk's_density_of_states": 0.369, "mean_of_the_two_faces'_work_functions_eV": 4.78, "excess_energy_eV_per_atom": 0.133, "excess_energy_per_nominal_surface_J_m2": 2.28}, "PBEsol": {"lengths_scaled_by": 0.993, "ballistic_conductance_along": {"[0001]": {"in_quanta_of_2e2_over_h_per_nm_of_width": 23.0, "per_area_of_the_cross_section_per_fOhm_m2": 0.582, "the_bulk's_per_fOhm_m2": 0.758, "over_the_bulk's": 0.767, "quanta_with_the_chemical_potential_shifted_by_eV": {"-0.2": 25.6, "-0.1": 23.7, "+0.1": 22.8, "+0.2": 22.1}, "conductivity_over_the_bulk's_if_all_states_had_one_lifetime": 0.568}, "[1-210]": {"in_quanta_of_2e2_over_h_per_nm_of_width": 21.7, "per_area_of_the_cross_section_per_fOhm_m2": 0.55, "the_bulk's_per_fOhm_m2": 0.628, "over_the_bulk's": 0.875, "quanta_with_the_chemical_potential_shifted_by_eV": {"-0.2": 24.4, "-0.1": 22.4, "+0.1": 22.1, "+0.2": 22.2}, "conductivity_over_the_bulk's_if_all_states_had_one_lifetime": 0.714}}, "density_of_states_at_the_chemical_potential_per_eV_and_atom_of_the_conductor": 0.467, "the_bulk's_density_of_states": 0.384, "mean_of_the_two_faces'_work_functions_eV": 4.85, "excess_energy_eV_per_atom": 0.14, "excess_energy_per_nominal_surface_J_m2": 2.43}, "RPBE": {"lengths_scaled_by": 1.0061, "ballistic_conductance_along": {"[0001]": {"in_quanta_of_2e2_over_h_per_nm_of_width": 22.7, "per_area_of_the_cross_section_per_fOhm_m2": 0.566, "the_bulk's_per_fOhm_m2": 0.737, "over_the_bulk's": 0.769, "quanta_with_the_chemical_potential_shifted_by_eV": {"-0.2": 25.2, "-0.1": 23.5, "+0.1": 22.3, "+0.2": 21.4}, "conductivity_over_the_bulk's_if_all_states_had_one_lifetime": 0.571}, "[1-210]": {"in_quanta_of_2e2_over_h_per_nm_of_width": 21.2, "per_area_of_the_cross_section_per_fOhm_m2": 0.529, "the_bulk's_per_fOhm_m2": 0.604, "over_the_bulk's": 0.876, "quanta_with_the_chemical_potential_shifted_by_eV": {"-0.2": 23.5, "-0.1": 21.8, "+0.1": 21.5, "+0.2": 21.6}, "conductivity_over_the_bulk's_if_all_states_had_one_lifetime": 0.717}}, "density_of_states_at_the_chemical_potential_per_eV_and_atom_of_the_conductor": 0.492, "the_bulk's_density_of_states": 0.408, "mean_of_the_two_faces'_work_functions_eV": 4.61, "excess_energy_eV_per_atom": 0.114, "excess_energy_per_nominal_surface_J_m2": 1.93}, "PBEsol+SOC": {"lengths_scaled_by": 0.993, "ballistic_conductance_along": {"[0001]": {"in_quanta_of_2e2_over_h_per_nm_of_width": 22.8, "per_area_of_the_cross_section_per_fOhm_m2": 0.576, "the_bulk's_per_fOhm_m2": 0.757, "over_the_bulk's": 0.761, "quanta_with_the_chemical_potential_shifted_by_eV": {"-0.2": 25.2, "-0.1": 23.5, "+0.1": 22.6, "+0.2": 21.8}, "conductivity_over_the_bulk's_if_all_states_had_one_lifetime": 0.562}, "[1-210]": {"in_quanta_of_2e2_over_h_per_nm_of_width": 21.4, "per_area_of_the_cross_section_per_fOhm_m2": 0.543, "the_bulk's_per_fOhm_m2": 0.627, "over_the_bulk's": 0.865, "quanta_with_the_chemical_potential_shifted_by_eV": {"-0.2": 23.9, "-0.1": 22.0, "+0.1": 21.9, "+0.2": 21.9}, "conductivity_over_the_bulk's_if_all_states_had_one_lifetime": 0.704}}, "density_of_states_at_the_chemical_potential_per_eV_and_atom_of_the_conductor": 0.466, "the_bulk's_density_of_states": 0.385}}, "agreement_on_the_conductance_per_area": {"[0001]": {"range_across_methods_as_percent_of_their_mean": 3, "it_is": "below the bulk's in every method"}, "[1-210]": {"range_across_methods_as_percent_of_their_mean": 5, "it_is": "below the bulk's in every method"}}, "inside_the_film": {"about": "In r²SCAN. The shares of the conductance along [0001] weigh each state by its projections on the atoms' spheres, which favour d orbitals.", "layers": 22, "spacings_of_the_top_layers_in_the_bulk_and_here_A": [[0.934, 1.034], [1.868, 1.819], [0.934, 0.93]], "percent_of_the_conductance_by_layer_from_the_top": [["P", 2.0], ["Mo", 13.6], ["P", 0.8], ["Mo", 7.8], ["P", 0.7], ["Mo", 7.8], ["P", 0.7], ["Mo", 7.9], ["P", 0.7], ["Mo", 7.5], ["P", 0.7], ["Mo", 7.7], ["P", 0.7], ["Mo", 7.8], ["P", 0.8], ["Mo", 7.5], ["P", 0.6], ["Mo", 7.8], ["P", 0.5], ["Mo", 5.0], ["P", 0.6], ["Mo", 10.9]], "surface_states": {"about": "States with over three quarters of their weight within 5 Å of the outermost atoms. We haven't tested which of them are topological.", "percent_of_the_conductance": 10, "percent_of_the_atoms_that_lie_there": 36}}, "structure_in_r²SCAN": {"repeat_A": [[3.1801, 0.0, 0.0], [0.0, 3.2359, 0.0]], "currents'_directions": {"[0001]": [1.0, 0.0, 0.0], "[1-210]": [0.0, -1.0, 0.0]}, "atoms_A": [["Mo", 3.18, 0.0, 7.742], ["P", 1.59, -1.618, 8.382], ["Mo", 3.18, -1.618, 10.282], ["P", 1.59, 0.0, 11.25], ["Mo", 3.18, 0.0, 13.138], ["P", 1.59, -1.618, 14.054], ["Mo", 3.18, -1.618, 15.92], ["P", 1.59, 0.0, 16.856], ["Mo", 3.18, 0.0, 18.725], ["P", 1.59, -1.618, 19.659], ["Mo", 3.18, -1.618, 21.527], ["P", 1.59, 0.0, 22.46], ["Mo", 3.18, 0.0, 24.328], ["P", 1.59, -1.618, 25.261], ["Mo", 3.18, -1.618, 27.129], ["P", 1.59, 0.0, 28.065], ["Mo", 3.18, 0.0, 29.933], ["P", 1.59, -1.618, 30.87], ["Mo", 3.18, -1.618, 32.739], ["P", 1.59, 0.0, 33.669], ["Mo", 3.18, 0.0, 35.488], ["P", 1.59, -1.618, 36.522]]}, "run_times": ["r²SCAN relaxation of a bulk crystal, in VASP, 2 runs (2 atoms): 23 to 80 s each on 16 vCPUs (AMD EPYC).", "r²SCAN bands of a bulk crystal, in VASP (2 atoms): 307 s on 16 vCPUs (AMD EPYC).", "PBEsol relaxation of a bulk crystal, in VASP, 2 runs (2 atoms): 12 to 25 s each on 16 vCPUs (AMD EPYC).", "PBEsol bands of a bulk crystal, in VASP (2 atoms): 85 s on 16 vCPUs (Intel Xeon).", "RPBE relaxation of a bulk crystal, in VASP, 2 runs (2 atoms): 9 to 28 s each on 16 vCPUs (AMD EPYC).", "RPBE bands of a bulk crystal, in VASP (2 atoms): 112 s on 16 vCPUs (AMD EPYC).", "PBEsol bands with spin–orbit coupling of a bulk crystal, in VASP (2 atoms): 344 s on 16 vCPUs (AMD EPYC).", "PBEsol relaxation of a film, in VASP, 2 runs (22 atoms): 1,861 to 6,643 s each on 16 vCPUs (AMD EPYC, Intel Xeon).", "r²SCAN relaxation of a film, in VASP (22 atoms): 6,813 s on 16 vCPUs (Intel Xeon).", "r²SCAN single point of a film, in VASP, 2 runs (22 atoms): 4,319 to 9,322 s each on 16 vCPUs (Intel Xeon).", "r²SCAN bands of a film, in VASP (22 atoms): 5,607 s on 16 vCPUs (AMD EPYC).", "r²SCAN single point of a bulk crystal, in VASP (2 atoms): 281 s on 16 vCPUs (Intel Xeon).", "PBEsol bands of a film, in VASP (22 atoms): 2,407 s on 16 vCPUs (AMD EPYC).", "PBEsol single point of a bulk crystal, in VASP (2 atoms): 63 s on 16 vCPUs (Intel Xeon).", "RPBE bands of a film, in VASP (22 atoms): 3,850 s on 16 vCPUs (Intel Xeon).", "RPBE single point of a bulk crystal, in VASP (2 atoms): 49 s on 16 vCPUs (Intel Xeon).", "PBEsol bands with spin–orbit coupling of a film, in VASP (22 atoms): 9,786 s on 16 vCPUs (Intel Xeon)."]}